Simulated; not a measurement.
{"formula": "H4N2SO2", "space_group": "Fdd2", "property": "relaxed structure and formation energy", "method": {"name": "r²SCAN+rVV10", "program": "dft", "known_error": "On molecular and organic crystals with hydrogen in our tests, none with a Hubbard U, it put 14 formation energies 0.1 eV per atom below their measured enthalpies, and made volumes 5% too small, on average. Its competing phases and elements may have used any of our builds. Put on one zero, their energies agreed within 0.13 meV per atom in nine of ten, but about one magnetic run in fifty ended in another state."}, "notes": ["A learned potential took the relaxation's first steps, and DFT finished it. No distortion of lower symmetry was looked for, except any that an order of spins or orbitals brings, so the crystal may be unstable against one.", "The hull is built from a list of measured and predicted phases of these elements, in the same method. Most of those were relaxed by a learned potential and then loosely by DFT, which in a few left the potential's cell as it was.", "The formation energy leaves out zero-point energy, which matters with so much hydrogen, and in our tests those of compounds rich in N–H bonds lay 0.06 to 0.19 eV per atom below their measured enthalpies.", "The cohesive energy is relative to free atoms, and not to free molecules.", "A label such as H1 counts that element's sites, in the structure's order.", "Our list of phases has no other structure of this formula, so none was compared.", "In a crystal of molecules, the gap in r²SCAN+rVV10 was typically 35 to 45% narrower than by G₀W₀ in our tests."], "values": {"formation_energy_eV_per_atom": -0.628, "energy_above_hull_meV_per_atom": 144, "cohesive_energy_eV_per_atom": 3.71, "band_gap_eV": 6.03, "gap_is_direct": true, "least_direct_gap_eV": 6.03, "density_g_per_cm3": 1.94, "volume_Å3_per_atom": 9.15, "magnetic_order": "none", "dimensions_of_bonding": 0, "is_polar": true, "nearest_neighbours_Å": {"N–H": 1.02, "O–S": 1.44}, "neighbours": {"O": "1 S at 1.44 Å", "N": "2 H at 1.02 and 1.03 Å (113° apart) and 1 S at 1.63 Å", "H1": "1 N at 1.03 Å, facing 1 N at 2.01 Å (N–H···N 175°)", "H2": "1 N at 1.02 Å, facing 1 O at 2.14 Å (N–H···O 132°)", "S": "2 O at 1.44 Å (119° apart) and 2 N at 1.63 Å"}, "lowest_mixture_of_other_formulas": [{"formula": "(NH4)2SO4", "space_group": "Pna2_1", "share_of_atoms": 0.833, "formation_energy_eV_per_atom": -0.92, "structure_is_from": "the Materials Project"}, {"formula": "N2", "space_group": "P4_2/mnm", "share_of_atoms": 0.111, "formation_energy_eV_per_atom": -0.047, "structure_is_from": "the Materials Project"}, {"formula": "S", "share_of_atoms": 0.056}], "energy_above_that_mixture_meV_per_atom": 144}, "measured": ["Measured: density 1.807 g/cm³.", "Measured: formation enthalpy -129.3 kcal/mol (298 K)."], "structure": {"cell": {"a": 8.96, "b": 16.631, "c": 4.422}, "sites": [["O", "16b", 0.1238, 0.0335, 0], ["N", "16b", 0.0648, 0.4269, 0.8725], ["H", "16b", 0.0201, 0.1058, 0.4678], ["H", "16b", 0.1095, 0.1968, 0.778], ["S", "8a", 0, 0, 0.1648]], "relaxed_in": "r²SCAN+rVV10", "before_relaxation": {"source": "a calculated one from the Materials Project", "space_group": "Fdd2", "cell": {"a": 9.127, "b": 17.368, "c": 4.675}, "sites": [["O", "16b", 0.1226, 0.0319, 0], ["N", "16b", 0.0643, 0.4298, 0.856], ["H", "16b", 0.0188, 0.0985, 0.4619], ["H", "16b", 0.1059, 0.1993, 0.7432], ["S", "8a", 0, 0, 0.1556]]}}, "notes_on_the_results": {"notes": ["The strongest bonds, judged by their lengths, form separate H₄N₂SO₂ groups, and the shortest contact between those is N–H at 2.01 Å. Between atoms other than H it is O–N at 2.92 Å.", "The formation energy is relative to O₂ molecules, N₂ molecules, H₂ molecules and orthorhombic S₈.", "No moments survive from a start with parallel spins.", "The band gap is direct, at Γ. The valence bands are as high at a point near k = (0, 0, 0.18), to within 0.01 eV. Here k is in the reciprocal axes of the conventional cell."]}, "run_times": {"relaxation_and_ground_state": ["r²SCAN+rVV10 single point (18 atoms, 75 k-points, spin-polarised): 26 s on 4 vCPUs (Intel Xeon).", "r²SCAN+rVV10 relaxation, 2 runs (18 atoms): 12 s (320 k-points, 2 steps) and 13 s (75 k-points, 13 steps) on 16 vCPUs (Intel Xeon).", "r²SCAN+rVV10 single point with band energies (18 atoms, 75 k-points, bands at 97 k-points): 18 s on 16 vCPUs (Intel Xeon).", "r²SCAN+rVV10 single point with band energies (18 atoms, 75 k-points, bands at 12 k-points): 18 s on 4 vCPUs (Intel Xeon).", "Together these used 14 vCPU-minutes."]}}